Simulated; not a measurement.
{"formula": "BiInIrO6", "space_group": "P-31c", "property": "band gap", "method": {"name": "HSE06, without phonons or spin–orbit coupling", "program": "dft", "known_error": "In our one test on a magnet of a 4d or 5d metal HSE06's gap was about 2 eV wider than the measured one, and in 44 magnetic insulators of 3d metals it missed by 0.7 eV on average."}, "notes": ["Whether the gap is direct is judged in the zone of the magnetic cell, which is twice as large as the crystal's primitive cell and folds its bands.", "Spin–orbit coupling, which is left out, may narrow or close this gap.", "In our tests on 266 insulators with bismuth, it took 0.45 eV off the gap in the median, and up to 1.7.", "HSE06 with spin–orbit coupling isn't set up here for magnets.", "The remaining notes are on the crystal's structure and ground state.", "Without a U, r²SCAN can turn an insulating oxide or halide with moments into a metal.", "The magnetic orders were compared without spin–orbit coupling, which is strong on Ir, and can change which is lowest.", "r²SCAN can give a metal moments that are too large, or that the real one lacks, and can choose the wrong order."], "caution": "Some of these results are doubtful; see the notes after them.", "structure": {"cell": {"a": 5.416, "c": 9.487}, "sites": [["Bi", "2b", 0, 0, 0], ["In", "2c", "1/3", "2/3", 0.25], ["Ir", "2d", "2/3", "1/3", 0.25], ["O", "12i", 0.0308, 0.3784, 0.6357]], "relaxed_in": "r²SCAN", "starting_structure": "a calculated one from the Alexandria database"}, "values": {"band_gap_eV": 0.66, "gap_type": "indirect", "least_direct_gap_eV": 0.72, "band_gap_with_spin_orbit_eV": null}, "ground_state": {"method": "r²SCAN", "program": "dft", "energy_above_hull_meV_per_atom": 60, "band_gap_eV": 0.0, "band_gap_with_spin_orbit_eV": 0.0, "magnetic_order": "antiferromagnetic"}, "notes_on_the_results": {"notes": ["HSE06 can hold up moments and open a false gap in a compound of a 4d or 5d metal that is really a metal, as many ruthenates and molybdates are.", "The structure was relaxed as a metal's, since r²SCAN leaves it no gap.", "The remaining notes are on the crystal's structure and ground state.", "A non-collinear magnetic order, of which none was calculated, is likely to be lower.", "Spin–orbit coupling takes the ground state's density of states at the Fermi level from 0.04 to 0.10 per eV per atom."]}, "run_times": {"this_property": ["HSE06 single point with band energies, 2 runs (36 atoms, 45 k-points, spin-polarised): 2.7 min (bands at 9 k-points) and 2.8 min (bands at 12 k-points) on 32 vCPUs (AMD EPYC).", "PBEsol+U single point, 6 runs (36 atoms, 6 k-points, spin-polarised): 17 to 24 s each on 4 vCPUs (AMD EPYC), summing to 2.1 min.", "PBEsol+U search for the lowest filling of the orbitals (36 atoms, 6 k-points, spin-polarised, light settings): 2.4 min on 4 vCPUs (AMD EPYC).", "HSE06 single point with band energies (36 atoms, 45 k-points, bands at 12 k-points, spin-polarised): 23 min on 32 vCPUs (AMD EPYC).", "Together these used 16 vCPU-hours."]}}